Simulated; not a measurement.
{"formula": "Ti", "space_group": "P6/mmm", "property": "surface energy and work function", "of": {"face": "(1 0 -1 0)", "terminations": ["Ti, with Ti at 1.32 Å beneath it as cut", "Ti, with Ti at 1.32 Å beneath it as cut"]}, "method": {"name": "r²SCAN on a slab", "program": "dft", "known_error": "In our r²SCAN tests, work functions were 0.2 eV too low on average and up to 0.7 (37 faces of 16 crystals), and five elements' mean surface energies within 21% of measurement; compounds' are untested."}, "notes": ["The surface stress is rough: in our test on one face of a metal, it went from 0.8 to 1.9 N/m with the mesh and the thickness.", "The cut breaks 54.3 Ti–Ti (2.64 to 2.99 Å) bonds per nm², for the two new faces together.", "The slab's two sides end in the same planes, but their atoms may lie differently, so its energy and stress are their means, and any pair of numbers has one for each.", "The slab is bare and stoichiometric. A learned potential (PET-OMat) chose its cut and starting positions, from which r²SCAN relaxed it, with its middle held. A reconstruction may have been missed, and no other thickness was tried."], "caution": "Some of these results are doubtful; see the notes after them.", "values": {"mean_surface_energy_J_per_m2": 2.36, "work_function_eV": [3.57, 3.63], "mean_tensile_surface_stress_averaged_over_directions_N_per_m": 0.8, "outer_atoms_move_out_from_slab_middle_A": [{"Ti": -0.21}, {"Ti": -0.19}]}, "measured": ["Measured on Ti (P63/mmc): mean surface energy 1.7 J/m².", "Measured on Ti (phase not stated): mean surface energy 1.7 J/m² (high temperature, printed temperature unit doubtful).", "Measured on Ti (hcp, P63/mmc): work function 4.33 eV.", "Measured on Ti (P63/mmc): work function 4.3 eV.", "Measured on Ti (P63/mmc): work function 4.33 eV (clean surface in vacuum)."], "structure": {"cell": {"a": 4.568, "c": 2.825}, "sites": [["Ti", "1a", 0, 0, 0], ["Ti", "2d", "1/3", "2/3", 0.5]], "relaxed_in": "r²SCAN", "starting_structure": "a calculated one from the Materials Project", "slab": {"atoms": 24, "thickness_A": 15.8, "surface_cell": {"a": 4.57, "b": 5.65, "gamma": 90.0}}}, "ground_state": {"method": "r²SCAN", "program": "dft", "energy_above_hull_meV_per_atom": 6, "magnetic_order": "none"}, "notes_on_the_results": {"notes": ["Relaxing forms new Ti–Ti bonds of 2.91 Å in place of severed ones.", "It moves Ti atoms by up to 1.4 Å, so the values are of a face that has rearranged, and may no longer end as it was cut.", "Another cut of this face gives 2.45 J/m².", "The remaining notes are on the crystal's structure and ground state.", "The crystal lies 6 meV per atom above another structure of this formula, one from the Materials Project in space group P6/mmm, which starts out like this one and relaxes to a lower minimum."]}, "run_times": {"this_property": ["The learned potential PET-OMat, first guess at the structure, which DFT may not use (3 atoms): 8 s on 4 vCPUs (AMD EPYC).", "The learned potential PET-OMat, screening and relaxations of candidate slabs, 4 runs (at most 112 atoms): from 21 s (1 face) to 73 s (11 faces) on 16 vCPUs, summing to 2.5 min.", "r²SCAN relaxation in a fixed cell, 5 runs (cell with vacuum): from 70 s (18 atoms, 64 k-points, 4 steps) to 3.4 min (36 atoms, 40 k-points, 5 steps) on 16 vCPUs (AMD EPYC), summing to 11 min.", "r²SCAN single point, 5 runs: from 10 s (6 atoms, 2,040 k-points) to 96 s (24 atoms, 120 k-points, cell with vacuum) on 16 vCPUs (AMD EPYC), summing to 4.9 min.", "r²SCAN single point, 5 runs: from 4 s (3 atoms, 3,312 k-points) to 34 s (6 atoms, 2,040 k-points) on 4 vCPUs (AMD EPYC), summing to 1.8 min.", "Together these used 5.0 vCPU-hours.", "These runs were for 5 cuts of its faces together."]}}